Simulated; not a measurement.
{"formula": "ZnInGaO4", "space_group": "R3m", "property": "point defect", "of": {"defect": "In on Ga's site"}, "method": {"name": "r²SCAN supercell at one k-point, searched from several starting structures in PBEsol, corrected for its size, and set against HSE06's band edges, with the energies of the states that are stable or nearly so from a larger supercell of 175 atoms", "program": "VASP 6.6.1, with our DFT code for the band edges and the permittivity, and pydefect 0.10.1 for the correction", "known_error": "This sort of defect wasn't checked systematically, but donors' levels deeper than 0.1 eV were 0.4 eV from measured ones on average, and anion vacancies' 0.6 eV; formation energies were 0.5 eV off for Schottky and Frenkel pairs, nearly all in halides, and a like calculation of neutral oxygen vacancies was 0.8 eV off; those tests had no larger supercell."}, "notes": ["Charges from +2 to −2 were calculated, in a supercell of 63 atoms whose images lie 9.9 Å apart. There, at one mean-value k-point, away from Γ, VASP relaxed 20 defect structures with PBEsol, and then, with r²SCAN, the best at each charge that the defect held. A relaxation stops, often at its first step in the second functional, once it is predicted to gain under 4 meV more in the first or 8 meV in the second, and that gain is counted. One that runs out of steps may have up to 50 meV left. The size correction (after Kumagai and Oba) uses a static permittivity of 9.4 to 13.0 by axis.", "O₂ is taken as no richer than at 1000 K and 1 bar, and all else is at 0 K.", "The remaining notes are on the crystal's structure and ground state.", "The gap of an oxide of Zn, Cd, In or tetravalent Sn in r²SCAN is often half the real one."], "caution": "Some of these results are doubtful; see the notes after them.", "structure": {"cell": {"a": 3.311, "c": 25.764}, "sites": [["Zn", "3a", 0, 0, 0], ["In", "3a", 0, 0, 0.2157], ["Ga", "3a", 0, 0, 0.4316], ["O", "3a", 0, 0, 0.0977], ["O", "3a", 0, 0, 0.3553], ["O", "3a", 0, 0, 0.5074], ["O", "3a", 0, 0, 0.9235]], "relaxed_in": "r²SCAN", "starting_structure": "a calculated one from the Materials Project"}, "values": {"host_band_gap_eV": 3.01, "stable_charges": [0], "transition_levels": [], "formation_energy_with_fermi_level_at_valence_band_top_eV": {"0": 0.41}, "formation_energy_with_fermi_level_in_mid_gap_eV": 0.41, "growth_for_these_energies": {"favours_the_defect": "most", "chemical_potentials_from_elements_at_0_K_eV": {"In": 0.0, "Ga": -0.78}, "in_equilibrium_with": ["the phases into which the crystal would decompose, in its place", "solid In₂O₃ from the Materials Project", "solid ZnO from the Materials Project"]}}, "ground_state": {"method": "r²SCAN", "program": "our DFT code", "energy_above_hull_meV_per_atom": 22, "magnetic_order": "none"}, "notes_on_the_results": {"notes": ["Aligned by the mean electrostatic potential, HSE06's valence-band top lies 0.96 eV below r²SCAN's, and its conduction-band bottom 0.29 eV above r²SCAN's, whose gap is 1.76 eV with the supercell's settings. Unless it is said below, a deep level stays put while those edges move, so its depth changes by that edge's shift.", "With r²SCAN, VASP also relaxed the states that are stable or nearly so in a larger supercell, of 175 atoms whose images lie 12.8 Å apart, and corrected them likewise. That changed their energies by +0.02 eV at +1 with the hole trapped and −0.04 eV at 0. The results include those changes, while the structures, the relaxation that follows a capture and any other state's energy are the first cell's. Counting from the valence-band top, the first cell alone gave (+1/0) at 0.33 eV. Not all of that is settled.", "At a charge of 0, it has 5 O at 2.06 to 2.11 Å, where Ga had 5 O at 1.91 to 1.97 Å. At a charge of +1 the defect has the localised hole. 28% of its orbital is on one Zn, with 49% in all on four O nearby. The Zn's 4 bonds to O, of 1.96 to 2.00 Å, shorten by 0.02 Å.", "These energies put the crystal 22 meV per atom above its competing phases of other formulas, which is within the functional's error, so it is taken as level with them, which narrows the chemical potentials' range or fixes them.", "The following capture's numbers are only for information, and aren't settled, since the energy of one of its two charges isn't. At a charge of +1 the defect can capture an electron from the conduction-band bottom, which frees 2.75 eV. The atoms then move, by 2.1 amu^½ Å in mass-weighted distance, and give 0.69 eV to phonons, so the emission peaks at 2.06 eV. Of that relaxation, 0.28 eV is the correction for the cell's size, mostly for the ions' polarisation beyond it. The motion and its forces are only those within the cell. By the forces that set off that motion, the phonons' mean energy is 55 meV, and so the Huang–Rhys factor is 13. That makes the band 0.46 eV wide at half its height in the cold, and 0.52 eV at 300 K. The two states' parabolas cross 1.5 eV up, which is the classical barrier to capture without light. Any error in HSE06's gap passes into these energies.", "A hole traps itself beside it by 0.26 eV, and in the perfect crystal by perhaps 0.25 eV, so the defect hardly binds it, and the energy and levels at a charge of +1 aren't counted.", "These numbers aren't settled, and are only for information. With the Fermi level at the valence-band top, the formation energy came out at 1.53 eV at a charge of +2 and 0.15 eV at +1. A localised carrier's energy is from an orbital of the distorted cell without it, and moves with its band edge from r²SCAN to HSE06. Counted from the valence-band top, the runs put the level (+1/0) at 0.26 eV.", "In GaN, two holes that spread as far over their neighbours as this one still came out about 0.2 eV too deep in the larger supercell. An electron that might trap itself beside it wasn't sought. Only the nearest neighbours are listed, so longer bonds may be left out. HSE06 often makes so wide a gap too narrow, by a few tenths of an eV or, in the widest, by over 2 eV, so levels may lie further from one edge or both than is given, and one just inside the true gap may be missed. The edges' error also passes into the formation energies of charged states, and of those with a shallow or localised carrier."]}, "run_times": {"this_property": ["Our DFT code, r²SCAN single point (7 atoms, 121 k-points): 4 s on 4 vCPUs (AMD EPYC).", "Our DFT code, HSE06 single point with band energies (7 atoms, 121 k-points, bands at 3 k-points): 31 s on 16 vCPUs (AMD EPYC).", "Our DFT code, r²SCAN single point with band energies (7 atoms, 432 k-points, bands at 4 k-points): 5 s on 4 vCPUs (AMD EPYC).", "Our DFT code, r²SCAN DFPT Γ-point phonons, permittivity and Born charges with their ground state (7 atoms, 256 k-points, 256-point k-mesh for the density and further k-points of its own for the field's response): 15 s on 16 vCPUs (AMD EPYC).", "pydefect, finite-size charge corrections, 24 runs: 2 to 6 s each on 4 vCPUs (AMD EPYC), summing to 54 s.", "Its runs, timed or not, include those on the perfect crystal, and any on an element, but not those behind its hull of competing phases."]}}